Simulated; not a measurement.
{"formula": "LaYSc3", "space_group": "C2/m", "property": "electric field gradients and quadrupole couplings", "method": {"name": "r²SCAN", "program": "dft", "known_error": "These runs use the DFT code's usual PAW data, as the ground state did."}, "notes": ["The gradients are for atoms at rest. Vzz is the tensor's principal value of largest size. A coupling is the size of eQVzz/h, for the isotope's tabulated quadrupole moment Q (Stone, IAEA, INDC(NDS)-0833, 2021). A site's number counts its element's sites in the structure's order.", "The gradients are those of the magnetic state, whose order, uneven filling of the orbitals or slight distortion can give a site a gradient or an asymmetry that the structure's symmetry forbids. Where it makes a site's atoms differ, the largest is given. An NQR line leaves out the hyperfine field of that order, which would split it."], "caution": "Some of these results are doubtful; see the notes after them.", "structure": {"cell": {"a": 16.145, "b": 5.424, "c": 6.666, "beta": 82.11}, "sites": [["La", "4i", 0.1172, 0, 0.0631], ["Y", "4i", 0.2998, 0, 0.6361], ["Sc", "4i", 0.0909, 0, 0.5693], ["Sc", "4i", 0.315, 0, 0.1508], ["Sc", "4i", 0.4998, 0, 0.2599]], "relaxed_in": "r²SCAN", "starting_structure": "a calculated one from the Alexandria database"}, "values": {"sites": {"La": {"Vzz_1e21_V_per_m2": -8.33, "asymmetry": 0.36, "isotope": "139La", "quadrupole_coupling_size_MHz": 41.5, "highest_NQR_line_MHz": 8.77}, "Y": {"Vzz_1e21_V_per_m2": -3.05, "asymmetry": 0.41}, "Sc1": {"Vzz_1e21_V_per_m2": 2.87, "asymmetry": 0.37, "Vzz_axis": "at 90° to its shortest bond (to Sc)", "isotope": "45Sc", "quadrupole_coupling_size_MHz": 15.3, "highest_NQR_line_MHz": 3.22}, "Sc2": {"Vzz_1e21_V_per_m2": -0.93, "asymmetry": 0.52, "Vzz_axis": "at 45° to its shortest bond (to Sc)", "isotope": "45Sc", "quadrupole_coupling_size_MHz": 4.96, "highest_NQR_line_MHz": 1.03}, "Sc3": {"Vzz_1e21_V_per_m2": -1.65, "asymmetry": 0.53, "Vzz_axis": "at 29° to its shortest bond (to Sc)", "isotope": "45Sc", "quadrupole_coupling_size_MHz": 8.78, "highest_NQR_line_MHz": 1.83}}}, "ground_state": {"method": "r²SCAN", "program": "dft", "energy_above_hull_meV_per_atom": 103, "magnetic_order": "ferromagnetic", "kind_of_order_is_decided_in_this_method": false}, "notes_on_the_results": {"notes": ["At La and Y, a coarser mesh of k-points may change the gradient by up to a quarter, or by 0.04 × 10²¹ V/m² where it is small.", "The remaining notes are on the crystal's structure and ground state.", "The crystal's relaxation moved far from the starting structure.", "The magnetic order is undecided, since the lowest states are too close to rank with confidence. DFT often gives a metal weak moments that the real one lacks, so this one's may not be real."]}, "run_times": {"this_property": ["r²SCAN single point with electric field gradients (10 atoms, 1,440 k-points, spin-polarised): 6.7 min on 16 vCPUs (Intel Xeon).", "r²SCAN single point with electric field gradients on a coarser k-mesh as a check (10 atoms, 672 k-points, spin-polarised): 4.3 min on 16 vCPUs (Intel Xeon).", "Together these used 3.0 vCPU-hours."]}}